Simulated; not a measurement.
{"formula": "BaAl2Se4", "space_group": "P4/nbm", "property": "orbital make-up of the electronic states", "method": {"name": "r²SCAN+rVV10, with Löwdin's projections of the states", "program": "our DFT code", "known_error": "In our tests on 61 crystals, our DFT code and VASP agreed within 0.05 eV on a centre and 1 point on a share nine times in ten, but another choice of orbitals often changes a share by 10 to 60% of itself, and typically moves a centre by 0.1 eV, or by 0.3 for an early metal's d and 0.7 for a metal's p."}, "notes": ["Our DFT code projects the states on free atoms' orbitals, made orthogonal by Löwdin's method, and our own script averages over energy, so counts and shares are approximate.", "A shell's centre is the mean energy of the middle 80% of its filled states, over all its element's atoms, and its marks are the means around their 10% and 90% points. Its count includes its share of the bonds, so a formally empty shell has one too.", "Energies are from the valence-band top, and states are counted down to −17 eV. A shell may have gaps between its marks, so its centre is a mean and needn't be a level. Weight in a distant band can pull a mark far out, and the centre too.", "The shares of the highest filled and the lowest empty state are means over any states that are degenerate with them. Those within 0.3 eV can differ, since a flatter band nearby can outweigh that state.", "The empty d shell of Ba is projected on for the shares, and not for the counts.", "The d shell of Ba is wide enough to take in part of the neighbours' states, so its weight in the filled states can be too high.", "These states are calculated without spin–orbit coupling, which would split Ba 5p and Se 4p.", "The remaining notes are on the crystal's structure and ground state.", "The gap in r²SCAN+rVV10 is typically 20 to 30% too narrow, by our tests."], "caution": "Some of these results are doubtful; see the notes after them.", "values": {"filled_shells": {"Ba 5p": {"electrons_per_atom": 6.0, "centre_eV": -11.98, "lower_mark_eV": -12.6, "upper_mark_eV": -11.3}, "Al 3p": {"electrons_per_atom": 1.7, "centre_eV": null, "lower_mark_eV": null, "upper_mark_eV": -1.2}, "Se 4p": {"electrons_per_atom": 4.8, "centre_eV": -1.56, "lower_mark_eV": -4.0, "upper_mark_eV": -0.3}}, "shares_within_0.3_eV_of_the_valence_band_top_percent": {"Se 4p": 94, "Ba 5d": 2, "Al 3p": 2, "the rest": 3}, "shares_within_0.3_eV_of_the_conduction_band_bottom_percent": {"Ba 5d": 40, "Se 4p": 10, "Al 3p": 3, "the rest": 47}, "shares_of_the_highest_filled_state_percent": {"Se 4p": 97, "the rest": 3}, "shares_of_the_lowest_empty_state_percent": {"Ba 5d": 33, "Se 4p": 10, "Al 3p": 3, "the rest": 54}}, "structure": {"origin_choice": 2, "cell": {"a": 8.033, "c": 6.176}, "sites": [["Ba", "2a", 0.25, 0.25, 0], ["Al", "2c", 0.75, 0.25, 0], ["Al", "2d", 0.75, 0.25, 0.5], ["Se", "8m", 0.0884, 0.9116, 0.2503]], "relaxed_in": "r²SCAN+rVV10", "starting_structure": "a calculated one from the Open Quantum Materials Database"}, "ground_state": {"method": "r²SCAN+rVV10", "program": "our DFT code", "energy_above_hull_meV_per_atom": 0, "magnetic_order": "none"}, "notes_on_the_results": {"notes": ["Part of Al 3p lies far down, among the s bands, which pull its lower mark down to −12.4 eV, and can pull its centre too, which comes out at −5.40 eV, so neither is given as a value.", "The highest energy at which Ba 5p holds most of the states is −11.98 eV, with no empty range between that and the next filled states.", "The rest of the states lies in shells that aren't named, such as most elements' outer s, or in no orbital, as between the atoms. At the conduction-band bottom it is so large that the named shells are a poor description. Most metals' empty p shells aren't projected on, so their neighbours' counts and shares take in part of that weight."]}, "run_times": {"this_property": ["Our DFT code, r²SCAN+rVV10 single point with density of states, 2 runs (14 atoms, 36 k-points, 441-point k-mesh for the density of states): 17 to 20 s each on 16 vCPUs (AMD EPYC).", "Of these, the runs added for the analysis of the shells (methods run: r²SCAN+rVV10) used 4.5 vCPU-minutes.", "Of these, the runs added for the analysis of the band edges (methods run: r²SCAN+rVV10) used 5.3 vCPU-minutes.", "A calculation may also rest on runs that weren't added for it."]}}